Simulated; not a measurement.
{"formula": "Ba(O2)3", "space_group": "C2/c", "property": "electronic permittivity and Born charges", "method": {"name": "HSE06 perturbation theory, with the ions held, on the structure from r²SCAN, in its magnetic order", "program": "dft", "known_error": "In our tests of HSE06 on 15 magnetic insulators, beside four in which it gave no value or didn't finish, the electronic permittivity was typically 6% from the measured one, and no crystal's mean error was much over 10%, except in two compounds of Eu, whose values were 20 and 51% too high."}, "notes": ["The indices and the reflectance, at normal incidence, hold well below the gap and above the vibrations, and the polarisability is by Clausius and Mossotti's relation. A single permittivity is a mean over directions, and the single index and the reflectance follow from the mean electronic permittivity. The principal indices are listed lowest first, and the birefringence is their spread.", "Tensors have x along a and y in the plane of a and b, and a Born tensor is that of the atom at its site's listed position, with a row for each direction of the field. An element's sites are numbered in the structure's order.", "The structure's stability wasn't tested in HSE06.", "The remaining notes are on the crystal's structure and ground state.", "Where the moments lie on non-metals, the gap in r²SCAN can be far narrower than a hybrid functional's.", "r²SCAN can choose the wrong magnetic order, or give one to a crystal that really has none."], "caution": "Some of these results are doubtful; see the notes after them.", "structure": {"cell": {"a": 9.587, "b": 5.94, "c": 8.001, "beta": 91.49}, "sites": [["Ba", "4e", 0, 0.2202, 0.25], ["O", "8f", 0.0429, 0.4344, 0.9582], ["O", "8f", 0.1601, 0.0601, 0.533], ["O", "8f", 0.2083, 0.1531, 0.6643]], "relaxed_in": "r²SCAN", "starting_structure": "a calculated one from the Materials Project"}, "values": {"electronic_permittivity": 3.57, "refractive_index": 1.89, "principal_refractive_indices": [1.649, 1.964, 2.029], "birefringence": 0.38, "reflectance_below_the_gap": 0.095, "electronic_polarisability_Å3_per_formula_unit": 12.5, "electronic_permittivity_tensor": [[3.21, 0, -0.67], [0, 3.86, 0], [-0.67, 0, 3.63]], "born_charges_e": [{"site": "Ba", "mean": 3.02, "tensor": [[2.81, 0, 0.07], [0, 3.03, 0], [-0.11, 0, 3.23]]}, {"site": "O1", "mean": -0.7, "tensor": [[-0.41, 0.04, 0.04], [0.01, -0.84, 0.58], [-0.01, 0.32, -0.83]]}, {"site": "O2", "mean": -0.46, "tensor": [[-1.52, -1.17, -2.12], [-1.52, -1.74, -2.53], [1.01, 1.14, 1.89]]}, {"site": "O3", "mean": -0.36, "tensor": [[0.53, 0.97, 2.05], [1.02, 1.06, 2.59], [-0.94, -1.0, -2.67]]}]}, "ground_state": {"method": "r²SCAN", "program": "dft", "energy_above_hull_meV_per_atom": 76, "magnetic_order": "ferromagnetic"}, "notes_on_the_results": {"notes": ["Where the gap without exact exchange is narrow or closed, as it is here, HSE06's electronic permittivity can be far off.", "The remaining notes are on the crystal's structure and ground state.", "Another structure of this formula, one from the Materials Project in space group Pbca, lies 5 meV per atom below the crystal."]}, "run_times": {"this_property": ["HSE06 single point (14 atoms, 48 k-points, spin-polarised): 2.8 min on 16 vCPUs (Intel Xeon).", "HSE06 DFPT permittivity and Born charges with their ground state (14 atoms, 48 k-points, 4×4×4 k-mesh for the field's response in a reduced basis, 18-point k-mesh for the exact exchange in that response, spin-polarised): 34 min on 32 vCPUs (AMD EPYC).", "Together these used 19 vCPU-hours."]}}